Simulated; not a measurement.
{"formula": "Zn4Si2O7(OH)2·H2O", "space_group": "Imm2", "property": "relaxed structure and ground state", "method": {"name": "PBE0", "program": "dft", "in_general": "The crystal is relaxed with density functional theory in a plane-wave PAW code, using PBE0, a hybrid functional with a quarter of exact exchange, with spin. DFT starts from a learned potential's guess (PET-MAD or PET-OMat) where that lies near the starting structure, and from the starting structure too where the guess goes far. A few collinear magnetic orders are tried wherever a moment survives, and the relaxation keeps the starting symmetry unless such an order lowers it. All this is at 0 K, for perfectly ordered crystals, without zero-point energy, spin–orbit coupling, a Hubbard U or long-range dispersion forces. Here r²SCAN relaxes each crystal first and searches its magnetic orders. PBE0 then relaxes it again on a coarser k-mesh, and its energy is corrected to the usual mesh by the change that r²SCAN shows between the two. In HSE06, where we tested it, that leaves an error of about 2 meV per atom in an insulator, and up to 20 in a metal. Where both functionals give a crystal no moments and a gap of over 0.15 eV, and r²SCAN shows that the coarser mesh displaces its structure, that is corrected in the same way."}, "notes": ["Its formula, as written here, counts as 2 formula units."], "values": {"volume_Å3_per_atom": 11.64, "density_g_per_cm3": 3.44, "formation_energy_eV_per_atom": -1.841, "band_gap_eV": 5.95, "least_direct_gap_eV": 6.18, "magnetic_order": "none"}, "structure": {"cell": {"a": 8.465, "b": 10.74, "c": 5.121}, "sites": [["Zn", "8e", 0.202, 0.1633, 0], ["H", "4c", 0.3751, 0, 0.1708], ["H", "4c", 0.4116, 0, 0.6488], ["Si", "4d", 0, 0.1467, 0.5067], ["O", "2a", 0, 0, 0.5883], ["O", "2b", 0, 0.5, 0.0293], ["O", "4c", 0.3012, 0, 0.0276], ["O", "4d", 0, 0.1665, 0.1934], ["O", "8e", 0.1587, 0.2061, 0.6349]], "relaxed_in": "PBE0", "starting_structure": "a measured one from the Crystallography Open Database", "before_relaxation": {"space_group": "Imm2", "cell": {"a": 8.367, "b": 10.73, "c": 5.115}, "sites": [["Zn", "8e", 0.2047, 0.1613, 0], ["H", "4c", 0.374, 0, 0.1904], ["H", "4c", 0.4256, 0, 0.6432], ["Si", "4d", 0, 0.1465, 0.5076], ["O", "2a", 0, 0, 0.5912], ["O", "2b", 0, 0.5, 0.0195], ["O", "4c", 0.305, 0, 0.041], ["O", "4d", 0, 0.1669, 0.1938], ["O", "8e", 0.1602, 0.2055, 0.6362]]}}, "measured": ["Measured at an unlisted temperature: a = 8.367 Å, b = 10.730 Å and c = 5.115 Å (Zeitschrift für Kristallographie, 1977; COD 9008269). The relaxed volume is 1.4% larger. In the measured cell, the relaxed fractional coordinates put every atom but H within 0.07 Å of its measured place, and every H within 0.13 Å. A measured place of H is often rough, above all where it was found with X-rays, which hardly see H and put it too near the atom that it is bonded to."], "notes_on_the_results": {"notes": ["Relaxed Zn₄Si₂O₇(OH)₂·H₂O (its formula unit is taken as Zn₂H₂SiO₅): space group Imm2, 20 atoms in the primitive cell, 11.64 Å³ per atom, 3.44 g/cm³", "Neighbours: Zn has 4 O (1 at 1.95, 2 at 1.96 and 1 at 1.98 Å) [ZnO₄ tetrahedron]. H1 and H2 have 1 O at 0.96 to 0.97 Å, and face 1 O at 2.12 to 2.15 Å (O–H···O 155 to 169°). Si has 4 O (1 at 1.62 and 3 at 1.63 Å) [SiO₄ tetrahedron, angles 106 to 112°]. O1 has 2 Si at 1.63 Å (150° apart). O2 has 2 H at 0.97 Å (101° apart). O3 has 1 H at 0.96 Å and 2 Zn at 1.95 Å (Zn–O–Zn 128°). O4 and O5 have 1 Si at 1.62 to 1.63 Å and 2 Zn at 1.96 to 1.98 Å. The shortest Zn–Si distance is 3.06 Å, Si–Si 3.15 Å and Zn–Zn 3.27 Å.", "Formation energy: −1.841 eV per atom, from hcp Zn (space group P6_3/mmc), H₂ molecules, Si (space group Fd-3m) and O₂ molecules.", "Magnetism: no moments.", "r²SCAN had relaxed the crystal to 11.49 Å³ per atom.", "Band gap (PBE0): 5.95 eV, indirect, from a point near k = (0, 0.86, 0.4) to Γ. The least direct gap is 6.18 eV, at Γ. On this structure r²SCAN's gap is 3.82 eV, and its least direct gap is 4.02 eV. Here k is in the reciprocal axes of the conventional cell."]}, "run_times": {"this_calculation": ["r²SCAN single point, 3 runs (20 atoms): from 9 s (3×3×3 k-mesh) to 45 s (45 k-points, spin-polarised) on 4 vCPUs (Intel Xeon), summing to 80 s.", "r²SCAN relaxation (20 atoms, 45 k-points, 8 steps): 1.9 min on 4 vCPUs (Intel Xeon).", "r²SCAN relaxation (20 atoms, 192 k-points, 2 steps): 13 s on 16 vCPUs (AMD EPYC).", "PBE0 relaxation (20 atoms, 3×3×3 k-mesh, 8 steps): 3.2 min on 16 vCPUs (AMD EPYC).", "r²SCAN single point with band energies (20 atoms, 45 k-points, bands at 55 k-points): 17 s on 16 vCPUs (AMD EPYC).", "r²SCAN single point with band energies, 2 runs (20 atoms, 45 k-points): 31 s (bands at 15 k-points) and 38 s (bands at 24 k-points) on 4 vCPUs (Intel Xeon).", "PBE0 single point with band energies (20 atoms, 32 k-points, bands at 2 k-points): 2.3 min on 16 vCPUs (AMD EPYC).", "Together these used 1.9 vCPU-hours."]}}